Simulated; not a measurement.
{"formula": "SiSeS", "space_group": "Ima2", "property": "lattice thermal conductivity", "of": {"temperature_K": 600}, "method": {"name": "the phonons' Boltzmann equation with three-phonon, four-phonon and isotope scattering, and wave-like tunnelling between branches, on forces from r²SCAN+rVV10", "program": "The DFT code, phono3py 4.13 and FourPhonon 1.3, with our own scripts for the force constants", "known_error": "In our test of r²SCAN+rVV10 near 300 K on 14 crystals of layers or chains, and none of molecules, it was typically a factor of 1.4 from the measured value, and mostly too high."}, "notes": ["Se and S are ordered here on sites with like surroundings, over which a real sample may mix them at random. The conductivity is the ordered model's. Scattering by disorder is left out, so the disordered alloy's may be several times lower, above all where it mixes unlike masses.", "The conductivity is a mean over directions, for the perfect lattice as it is at 0 K, whether or not that survives to this temperature.", "The force constants were fitted to the forces in 244 randomly displaced supercells, with Born charges found by perturbation theory with r²SCAN.", "The strongest bonds set the cubic forces' share, which says little of a loosely held atom.", "The carriers' medians are weighted by the heat that each mode carries, and that of the free path needn't be the product of the other two. These medians follow whichever modes still carry the heat, so more scattering can raise them.", "Branches are counted from the lowest at each wavevector.", "The phonons' mesh has 2,366 wavevectors, and a listed mode's share of the heat is that of all its equivalent wavevectors together. The modes nearest Γ also stand for the longer waves that the mesh misses, so their shares, and those of the lowest frequencies, depend on the mesh. The four-phonon rates are sampled at random, so the lifetime and share of a mode that is scattered mostly that way can be far off.", "Tunnelling between branches is in the conductivity, and is left out of the shares of the heat and of the medians.", "Wavevectors q are in the reciprocal axes of the conventional cell.", "The remaining notes are on the crystal's structure and ground state.", "The gap in r²SCAN+rVV10 is typically 20 to 30% too narrow, by our tests."], "caution": "Some of these results are doubtful; see the notes after them.", "structure": {"cell": {"a": 5.672, "b": 5.731, "c": 9.7}, "sites": [["Si", "4a", 0, 0, 0], ["Se", "4b", 0.25, 0.2289, 0.1238], ["S", "4b", 0.25, 0.6974, 0.383]], "relaxed_in": "r²SCAN+rVV10", "starting_structure": "a calculated one from the Open Quantum Materials Database"}, "values": {"conductivity_W_per_m_K": 2.0, "conductivity_by_axis_W_per_m_K": {"a": 5.5, "b": null, "c": null}, "isotopically_pure_conductivity_W_per_m_K": 2.1, "conductivity_in_100_nm_grains_W_per_m_K": 1.7, "frequency_below_which_heat_is_carried_in_100_nm_grains_cm-1": {"50%": 80, "90%": 256}, "percent_of_heat_by_the_lowest_three_branches_in_100_nm_grains": 44, "lattice_thermal_diffusivity_mm2_per_s": 1.4, "isochoric_heat_capacity_MJ_per_m3_K": 1.51, "heat_carriers": {"median_free_path_nm": 6.9, "median_speed_km_per_s": 3.2, "median_lifetime_ps": 2.0, "percent_of_heat_capacity_that_carries_half_the_heat": 3.0}, "frequency_below_which_heat_is_carried_cm-1": {"50%": 59, "90%": 246}, "percent_of_heat_by_frequency_cm-1": {"0 to 50": 41, "50 to 100": 22, "100 to 150": 8, "150 to 200": 7, "200 to 250": 14, "250 to 300": 4, "300 to 350": 1, "over 350": 5}, "percent_of_heat_by_branch": {"1": 6, "2": 14, "3": 30, "4": 10, "5": 1, "6": 3, "7 to 18": 34}, "modes_that_carry_the_most_heat": [{"branch": 3, "at": "q = (1/13, 1/13, 1/7)", "equivalent_wavevectors": 8, "frequency_cm-1": 29, "speed_km_per_s": 5.9, "lifetime_ps": 16, "percent_of_heat": 3.8}, {"branch": 3, "at": "q = (1/13, 1/13, 0)", "equivalent_wavevectors": 4, "frequency_cm-1": 28, "speed_km_per_s": 6.1, "lifetime_ps": 26, "percent_of_heat": 3.6}, {"branch": 3, "at": "q = (1/13, 0, 0)", "equivalent_wavevectors": 2, "frequency_cm-1": 28, "speed_km_per_s": 6.2, "lifetime_ps": 37, "percent_of_heat": 3.0}, {"branch": 3, "at": "q = (1/13, 0, 1/7)", "equivalent_wavevectors": 4, "frequency_cm-1": 29, "speed_km_per_s": 6.0, "lifetime_ps": 17, "percent_of_heat": 2.3}, {"branch": 3, "at": "q = (1/13, 2/13, 0)", "equivalent_wavevectors": 4, "frequency_cm-1": 29, "speed_km_per_s": 6.0, "lifetime_ps": 19, "percent_of_heat": 2.0}, {"branch": 3, "at": "q = (1/13, 2/13, 1/7)", "equivalent_wavevectors": 8, "frequency_cm-1": 30, "speed_km_per_s": 5.4, "lifetime_ps": 10, "percent_of_heat": 1.7}, {"branch": 3, "at": "q = (1/13, 1/13, 2/7)", "equivalent_wavevectors": 8, "frequency_cm-1": 32, "speed_km_per_s": 4.9, "lifetime_ps": 7.0, "percent_of_heat": 1.0}, {"branch": 3, "at": "q = (1/13, 0, 2/7)", "equivalent_wavevectors": 4, "frequency_cm-1": 31, "speed_km_per_s": 5.3, "lifetime_ps": 7.9, "percent_of_heat": 0.7}], "heat_capacity_weighted_anharmonic_linewidth_percent_of_frequency": 4.7, "that_linewidth_without_four_phonon_scattering_percent": 2.5, "cubic_forces_at_classical_thermal_displacements_percent_of_harmonic": 22, "four_phonon_percent_of_heat_carrying_phonons_scattering": 36, "tunnelling_percent_of_conductivity": 6}, "ground_state": {"method": "r²SCAN+rVV10", "program": "dft", "energy_above_hull_meV_per_atom": 15, "magnetic_order": "none"}, "notes_on_the_results": {"notes": ["The lowest value by direction isn't settled, since much of it is tunnelling between modes, which this method overestimates across weakly bound layers or chains. So only the highest counts as a value. The middle principal value, 0.36, may be too high, since 23% of it is tunnelling between modes, which this method overestimates across weakly bound chains or molecules.", "The conductivity would be 71% higher without four-phonon scattering, and 3% lower in the relaxation-time approximation.", "Our own correction for the longest sound waves, which phono3py's mesh samples poorly, gives 5% of the conductivity.", "The grains' walls are taken to scatter every phonon. The conductivity in grains includes 0.13 W/(m K) of tunnelling, which was calculated again with the walls' scattering added to the modes' widths.", "Tunnelling isn't calculated again for the mean values without four-phonon scattering and with one isotope of each element, but is held at 0.13 W/(m K).", "By the fitted force constants, the lowest optical mode at Γ is 59 cm⁻¹, with 68% of its kinetic energy on Se and 30% on S; and the lowest mode of the waves that double the cell, at q = (0, 1/2, 1/2), is 21 cm⁻¹, moving the atoms mostly along a, with 57% of its kinetic energy on Se, 23% on S and 20% on Si. Under 40 cm⁻¹ the fit can be off by tens of cm⁻¹, and can hide a weak instability. A mode can be low because its atoms are heavy, so these shares needn't show which atom is held most loosely.", "At 600 K its phonons are strongly damped. Heat then also shifts their frequencies, which is left out, and can change the value by a third or more.", "A separate calculation of its harmonic spectrum, by frozen waves, found no imaginary mode at its own wavevectors."]}, "run_times": {"this_property": ["Drawing of randomly displaced supercells: 1 s on 4 vCPUs (AMD EPYC).", "r²SCAN+rVV10 single point, 94 runs: from 6 s (30 atoms, 9 k-points) to 11 s (30 atoms, 12 k-points) on 16 vCPUs (AMD EPYC), summing to 13 min.", "r²SCAN+rVV10 single point, 154 runs: from 9 s (18 atoms, 12 k-points) to 22 s (24 atoms, 12 k-points) on 4 vCPUs (AMD EPYC), summing to 39 min.", "r²SCAN DFPT permittivity and Born charges with their ground state (6 atoms, 5×5×5 k-mesh, further k-points of its own for the field's response): 8 s on 16 vCPUs (AMD EPYC).", "phono3py and FourPhonon, phonon Boltzmann transport with three-phonon scattering and randomly sampled four-phonon processes, after a fit of force constants to given forces (6 atoms, 2,366 three-phonon q-points): 5.6 min on 16 vCPUs (AMD EPYC).", "Together these used 7.5 vCPU-hours."]}}